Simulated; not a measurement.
{"formula": "ZnIn2Se4", "space_group": "I-4", "property": "Bader charges", "method": {"name": "r²SCAN+rVV10, with Bader's analysis of the density", "program": "our DFT code", "known_error": "In our tests on over 100 crystals, our DFT code's and VASP's mean charges of an element differed by 0.01 e in the median, and by about 0.3 e at most, in perchlorates, where our DFT code's match a calculation with all the electrons."}, "notes": ["A Bader charge is not an oxidation state: in a salt it's usually smaller, and in an alloy it also counts how the atoms share the space.", "Our own script averages the atoms' charges, and gives any maximum of the density on a bond between two like atoms of a non-metal or metalloid to those atoms.", "The remaining notes are on the crystal's structure and ground state.", "The gap in r²SCAN+rVV10 is typically 20 to 30% too narrow, by our tests."], "structure": {"cell": {"a": 5.705, "c": 11.526}, "sites": [["Zn", "2a", 0, 0, 0], ["In", "2b", 0, 0, 0.5], ["In", "2c", 0, 0.5, 0.25], ["Se", "8g", 0.2154, 0.2634, 0.8685]], "relaxed_in": "r²SCAN+rVV10", "starting_structure": "a measured one from the Crystallography Open Database"}, "values": {"mean_charges_e": {"Zn": 0.8, "In": 1.12, "Se": -0.76}, "mean_basin_volumes_Å3": {"Zn": 14.8, "In": 20.7, "Se": 32.8}}, "ground_state": {"method": "r²SCAN+rVV10", "program": "our DFT code", "energy_above_hull_meV_per_atom": 0, "magnetic_order": "none"}, "run_times": {"this_property": ["Our DFT code, r²SCAN+rVV10 single point with Bader charges (7 atoms, 200 k-points): 15 s on 4 vCPUs (AMD EPYC)."]}}